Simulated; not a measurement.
{"formula": "Zr2AgN", "space_group": "Cmcm", "property": "orbital make-up of the electronic states", "method": {"name": "r²SCAN, with Löwdin's projections of the states", "program": "our DFT code", "known_error": "In our tests on 61 crystals, our DFT code and VASP agreed within 0.05 eV on a centre and 1 point on a share nine times in ten, but another choice of orbitals often changes a share by 10 to 60% of itself, and typically moves a centre by 0.1 eV, or by 0.3 for an early metal's d and 0.7 for a metal's p."}, "notes": ["Our DFT code projects the states on free atoms' orbitals, made orthogonal by Löwdin's method, and our own script averages over energy, so counts and shares are approximate.", "A shell's centre is the mean energy of the middle 80% of its filled states, over all its element's atoms, and its marks are the means around their 10% and 90% points. Its count includes its share of the bonds, so a formally empty shell has one too.", "What a shell has below the lowest energy that is counted, as in the 2s bands of N, O and F, is left out, so its count can be short.", "Energies are from the Fermi level, and states are counted down to −12 eV. A shell may have gaps between its marks, so its centre is a mean and needn't be a level. Weight in a distant band can pull a mark far out, and the centre too.", "Densities of states are of both spins, and are converged to about 5%, except beside narrow peaks and in dips. Those at the Fermi level are averaged over about 0.1 eV, so beside a steep edge they take in its tail.", "The rest of the states lies in shells that aren't named, such as most elements' outer s, or in no orbital, as between the atoms. Most metals' empty p shells aren't projected on, so their neighbours' counts and shares take in part of that weight."], "structure": {"cell": {"a": 3.257, "b": 17.416, "c": 4.578}, "sites": [["Zr", "4c", 0, 0.1095, 0.25], ["Zr", "4c", 0, 0.2876, 0.25], ["Ag", "4c", 0, 0.4564, 0.25], ["N", "4c", 0, 0.6975, 0.25]], "relaxed_in": "r²SCAN", "starting_structure": "a calculated one from the Alexandria database"}, "values": {"filled_shells": {"Zr 4d": {"electrons_per_atom": 2.8, "centre_eV": -2.65, "lower_mark_eV": -5.9, "upper_mark_eV": -0.5}, "Ag 4d": {"electrons_per_atom": 9.7, "centre_eV": -5.15, "lower_mark_eV": -6.0, "upper_mark_eV": -4.2}, "N 2p": {"electrons_per_atom": 4.1, "centre_eV": -5.22, "lower_mark_eV": -6.4, "upper_mark_eV": -4.0}}, "states_at_the_fermi_level_per_eV_per_atom": 0.36, "mean_states_per_eV_per_atom_in_ranges_from_the_fermi_level": {"−1.5 to 0 eV": 0.55, "−0.3 to 0 eV": 0.33, "0 to 0.3 eV": 0.36, "0 to 1.5 eV": 0.54}, "shares_at_the_fermi_level_percent": {"Zr 4d": 71, "N 2p": 4, "Ag 4d": 3, "the rest": 21}, "states_at_the_fermi_level_per_eV_per_atom_of_its_element": {"Zr 4d": 0.51, "Ag 4d": 0.042, "N 2p": 0.061}}, "ground_state": {"method": "r²SCAN", "program": "our DFT code", "energy_above_hull_meV_per_atom": 0, "magnetic_order": "none"}, "notes_on_the_results": {"notes": ["Within 1.5 eV of the Fermi level the density of states, per eV and atom and averaged over about 0.1 eV, is highest (0.80) at −0.60 eV. It stays above half of that from −1.48 to −0.33 eV. Within 1.5 eV of the Fermi level it is lowest (0.31) at −0.15 eV."]}, "run_times": {"this_property": ["Our DFT code, r²SCAN single point with density of states (8 atoms, 968 k-points, 5,600-point k-mesh for the density of states): 40 s on 16 vCPUs (AMD EPYC)."]}}